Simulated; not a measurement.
{"series": "Ni (in place of Cu) paired with another guest in Cu", "what_changes": "the other guest", "about": "These values are gathered from the members' own records, and the series may have further members that aren't given here. A pair of members is compared in the methods that have both. The methods disagree on it if two put it in opposite orders, each by more than any stated margin, and it's otherwise too close to tell if one is within that margin. Signs are counted likewise. A percentage is null where the mean size is within the margin. Agreement between methods doesn't show that they're right.", "quantities": [{"quantity": "the greatest binding energy among the forms calculated, positive where the two attract, in eV", "methods_and_checks": ["Plane-wave PAW DFT in VASP 6.6.1, at 0 K and with no zero-point energy, in one periodic supercell of the ideal crystal. The learned potential PET-MAD proposed starts, and r²SCAN relaxed them. PBEsol and RPBE are single points on those structures, scaled to each one's own volume, and might themselves prefer others. All three share r²SCAN's corrections for a denser k-mesh and for elastic images. Against five measured pairs of substitutional metals in Cu and Ag, r²SCAN's mean error is 0.03 eV (29%), and it missed our mark on their differences, so close members may be out of order. It binds six measured pairs with interstitial guests in Nb and Ta 8 to 80% too weakly, which met our mark for two interstitials, and missed it for an interstitial with a substitutional guest. Compounds haven't been checked. In three tests in Al and Cu, a larger cell moved r²SCAN's values by 0.001 to 0.08 eV (2 to 60%)."], "members": [{"member": "B (between the sites)", "note": "r²SCAN's are 1.84 Å apart. Its own record lists doubts.", "r²SCAN": 0.467, "PBEsol": 0.445, "RPBE": 0.441}, {"member": "C (between the sites)", "note": "r²SCAN's are 1.78 Å apart. Its own record lists doubts.", "r²SCAN": 0.527, "PBEsol": 0.508, "RPBE": 0.489}, {"member": "Cl (in place of Cu)", "note": "r²SCAN's are 2.24 Å apart.", "r²SCAN": 0.026, "PBEsol": 0.027, "RPBE": 0.009}, {"member": "F (in place of Cu)", "note": "r²SCAN's are 3.99 Å apart.", "r²SCAN": 0.003, "PBEsol": -0.003, "RPBE": -0.005}, {"member": "H (between the sites)", "note": "r²SCAN's are 1.64 Å apart.", "r²SCAN": 0.188, "PBEsol": 0.179, "RPBE": 0.186}, {"member": "N (between the sites)", "note": "r²SCAN's are 1.80 Å apart.", "r²SCAN": 0.365, "PBEsol": 0.355, "RPBE": 0.329}, {"member": "O (between the sites)", "note": "r²SCAN's are 1.87 Å apart.", "r²SCAN": 0.088, "PBEsol": 0.076, "RPBE": 0.052}, {"member": "P (in place of Cu)", "note": "r²SCAN's are 2.29 Å apart. Its own record lists doubts.", "r²SCAN": 0.152, "PBEsol": 0.147, "RPBE": 0.133}, {"member": "S (in place of Cu)", "note": "r²SCAN's are 2.21 Å apart.", "r²SCAN": 0.124, "PBEsol": 0.121, "RPBE": 0.118}], "agreement": {"margin": 0.02, "all methods": {"on_each_member's_sign": {"agree": 7, "disagree": 0, "too_close_to_tell": 2}, "on_each_pair's_order": {"agree": 34, "disagree": 0, "too_close_to_tell": 2}}, "PBEsol against r²SCAN": {"on_each_member's_sign": {"agree": 8, "disagree": 0, "too_close_to_tell": 1}, "on_each_pair's_order": {"agree": 36, "disagree": 0}, "mean_difference": -0.00944, "mean_absolute_difference_as_percent_of_the_mean_size": 4.5, "mean_absolute_difference_in_changes_between_members_as_percent_of_their_mean_size": 3.9}, "RPBE against r²SCAN": {"on_each_member's_sign": {"agree": 7, "disagree": 0, "too_close_to_tell": 2}, "on_each_pair's_order": {"agree": 34, "disagree": 0, "too_close_to_tell": 2}, "mean_difference": -0.0209, "mean_absolute_difference_as_percent_of_the_mean_size": 9.7, "mean_absolute_difference_in_changes_between_members_as_percent_of_their_mean_size": 7.4}}}, {"quantity": "the binding energy of the closest form calculated (r²SCAN's lowest of any within 0.15 Å of the least distance), positive where the two attract, in eV", "methods_and_checks": ["Plane-wave PAW DFT in VASP 6.6.1, at 0 K and with no zero-point energy, in one periodic supercell of the ideal crystal. The learned potential PET-MAD proposed starts, and r²SCAN relaxed them. PBEsol and RPBE are single points on those structures, scaled to each one's own volume, and might themselves prefer others. All three share r²SCAN's corrections for a denser k-mesh and for elastic images. Against five measured pairs of substitutional metals in Cu and Ag, r²SCAN's mean error is 0.03 eV (29%), and it missed our mark on their differences, so close members may be out of order. It binds six measured pairs with interstitial guests in Nb and Ta 8 to 80% too weakly, which met our mark for two interstitials, and missed it for an interstitial with a substitutional guest. Compounds haven't been checked. In three tests in Al and Cu, a larger cell moved r²SCAN's values by 0.001 to 0.08 eV (2 to 60%)."], "members": [{"member": "B (between the sites)", "note": "r²SCAN's are 1.84 Å apart. Its own record lists doubts.", "r²SCAN": 0.467, "PBEsol": 0.445, "RPBE": 0.441}, {"member": "C (between the sites)", "note": "r²SCAN's are 1.78 Å apart. Its own record lists doubts.", "r²SCAN": 0.527, "PBEsol": 0.508, "RPBE": 0.489}, {"member": "Cl (in place of Cu)", "note": "r²SCAN's are 2.24 Å apart.", "r²SCAN": 0.026, "PBEsol": 0.027, "RPBE": -0.009}, {"member": "F (in place of Cu)", "note": "r²SCAN's are 2.07 Å apart.", "r²SCAN": -0.107, "PBEsol": -0.121, "RPBE": -0.12}, {"member": "H (between the sites)", "note": "r²SCAN's are 1.64 Å apart.", "r²SCAN": 0.188, "PBEsol": 0.179, "RPBE": 0.186}, {"member": "N (between the sites)", "note": "r²SCAN's are 1.80 Å apart.", "r²SCAN": 0.365, "PBEsol": 0.355, "RPBE": 0.329}, {"member": "O (between the sites)", "note": "r²SCAN's are 1.87 Å apart.", "r²SCAN": 0.088, "PBEsol": 0.076, "RPBE": 0.052}, {"member": "P (in place of Cu)", "note": "r²SCAN's are 2.29 Å apart. Its own record lists doubts.", "r²SCAN": 0.152, "PBEsol": 0.147, "RPBE": 0.133}, {"member": "S (in place of Cu)", "note": "r²SCAN's are 2.21 Å apart.", "r²SCAN": 0.124, "PBEsol": 0.121, "RPBE": 0.118}], "agreement": {"margin": 0.02, "all methods": {"on_each_member's_sign": {"agree": 8, "disagree": 0, "too_close_to_tell": 1}, "on_each_pair's_order": {"agree": 35, "disagree": 0, "too_close_to_tell": 1}}, "PBEsol against r²SCAN": {"on_each_member's_sign": {"agree": 9, "disagree": 0}, "on_each_pair's_order": {"agree": 36, "disagree": 0}, "mean_difference": -0.0103, "mean_absolute_difference_as_percent_of_the_mean_size": 4.6, "mean_absolute_difference_in_changes_between_members_as_percent_of_their_mean_size": 3.6}, "RPBE against r²SCAN": {"on_each_member's_sign": {"agree": 8, "disagree": 0, "too_close_to_tell": 1}, "on_each_pair's_order": {"agree": 35, "disagree": 0, "too_close_to_tell": 1}, "mean_difference": -0.0234, "mean_absolute_difference_as_percent_of_the_mean_size": 10.3, "mean_absolute_difference_in_changes_between_members_as_percent_of_their_mean_size": 6.6}}}]}